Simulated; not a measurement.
{"formula": "CoSc7I12", "space_group": "R-3", "property": "surface energy and band edges", "of": {"face": "(1 3 -4 1)", "terminations": ["I (out of ScI), with I at 0.81 Å, ScI (out of Sc2I) at 1.83 Å, I at 2.04 Å, Sc (out of Sc2I) at 2.68 Å, I at 2.87 Å, I at 3.16 Å, ScI at 3.38 Å, Co at 3.91 Å, I at 4.17 Å, Sc (out of ScI) at 4.42 Å and I at 4.65 Å beneath it as cut", "I (out of ScI), with I at 0.81 Å, ScI (out of Sc2I) at 1.83 Å, I at 2.04 Å, Sc at 2.23 Å, Sc (out of Sc2I) at 2.68 Å, I at 2.87 Å, I at 3.16 Å, ScI at 3.38 Å, Co at 3.91 Å, I at 4.17 Å, Sc (out of ScI) at 4.41 Å and I at 4.65 Å beneath it as cut"]}, "method": {"name": "r²SCAN+rVV10 on a slab", "program": "dft"}, "notes": ["The cut isn't flat, but goes round some atoms.", "The cut breaks 6.8 Sc–I (2.89 to 3.35 Å) bonds per nm², for the two new faces together.", "The slab's two sides differ, so its energy and stress are their means, and any pair of numbers is in the order of the terminations.", "The slab is bare and stoichiometric. A learned potential (PET-OMat) chose its cut.", "The values leave out spin–orbit coupling."], "caution": "Some of these results are doubtful; see the notes after them.", "values": {"mean_surface_energy_J_per_m2": null, "ionisation_energy_eV": null, "electron_affinity_eV": null}, "structure": {"cell": {"a": 14.811, "c": 10.218}, "sites": [["Co", "3a", 0, 0, 0], ["Sc", "3b", 0, 0, 0.5], ["Sc", "18f", 0.0426, 0.1513, 0.8673], ["I", "18f", 0.0216, 0.5877, 0.6611], ["I", "18f", 0.0513, 0.1779, 0.3359]], "relaxed_in": "r²SCAN+rVV10", "starting_structure": "a calculated one from the Materials Project", "slab": {"atoms": 120, "thickness_A": 20.2, "surface_cell": {"a": 10.93, "b": 17.99, "gamma": 78.2}}}, "ground_state": {"method": "r²SCAN+rVV10", "program": "dft", "energy_above_hull_meV_per_atom": 0, "magnetic_order": "none"}, "notes_on_the_results": {"notes": ["As cut, the slab has an electric field inside, from a polar cut or from charge that passes between its sides, and it wasn't relaxed. Another termination of this face needn't have one. Such a field tilts a slab's levels, and makes its energy depend on its thickness. So its figures are unreliable, and none is given as a value.", "The remaining notes are on the crystal's structure and ground state.", "The ground state's band edges weren't searched for again with spin–orbit coupling, so its gap with that may be too wide.", "In r²SCAN+rVV10, a gap as narrow as this crystal's is often half the real one, or less."], "on_the_method": {"known_error": "None applies, since it gives no value."}}, "run_times": {"this_property": ["The learned potential PET-OMat, first guess at the structure, which DFT may not use (20 atoms): 8 s on 4 vCPUs (Intel Xeon).", "The learned potential PET-OMat, screening and relaxations of candidate slabs, 4 runs (at most 128 atoms): from 88 s (1 face) to 6.3 min (15 faces) on 16 vCPUs, summing to 11 min.", "r²SCAN+rVV10 relaxation in a fixed cell, 4 runs (cell with vacuum): from 52 s (40 atoms, 9 k-points, 4 steps) to 2.9 min (100 atoms, 6 k-points, 5 steps) on 16 vCPUs, summing to 7.1 min.", "r²SCAN+rVV10 single point, 16 runs: from 19 s (40 atoms, 4 k-points, cell with vacuum) to 7.2 min (120 atoms, 6 k-points, cell with vacuum) on 16 vCPUs, summing to 35 min.", "r²SCAN+rVV10 single point, 4 runs (120 atoms, 20 k-points, cell with vacuum): 9.8 to 20 min each on 32 vCPUs (Intel Xeon), summing to 56 min.", "r²SCAN+rVV10 single point with band energies, 2 runs (bands at 14 k-points, cell with vacuum): 2.0 min (60 atoms, 12 k-points) and 5.0 min (100 atoms, 6 k-points) on 16 vCPUs.", "r²SCAN+rVV10 single point with band energies, 2 runs (20 atoms, bands at 1 k-point): 16 s (3×3×3 k-mesh) and 19 s (28 k-points) on 4 vCPUs (AMD EPYC).", "HSE06 single point with band energies (20 atoms, 3×3×3 k-mesh, bands at 4 k-points): 53 s on 32 vCPUs (Intel Xeon).", "HSE06 single point (20 atoms, 3×3×3 k-mesh): 29 s on 32 vCPUs (AMD EPYC).", "HSE06 single point, 2 runs (4 k-points, cell with vacuum): 1.8 min (40 atoms) and 8.1 min (60 atoms) on 16 vCPUs (AMD EPYC).", "Together these used 49 vCPU-hours.", "These runs were for 6 cuts of its faces together."]}}